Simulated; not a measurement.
{"formula": "HgZrF6", "space_group": "Fm-3m", "property": "refractive index and optical absorption", "method": {"name": "r²SCAN by independent particles, moved to HSE06's gap, without excitons, local fields, phonons or spin–orbit coupling", "program": "dft", "known_error": "In our tests on 54 crystals with direct gaps over 1.2 eV, it missed the refractive index measured below the gap by 3% on average, while Abbe numbers were about a quarter too high, and absorption near the edge was often only half the measured."}, "notes": ["If p, d or f levels of Hg form a band edge, spin–orbit coupling mixes them, which can brighten a weak or forbidden transition, though not one that parity forbids.", "The onsets rest on HSE06's gap, which is too narrow in such halides, and leave out excitons, which lower a real edge and so take back part of that error. In our tests on five, that gap lay from 1.5 eV under the measured edge of absorption to 0.3 above it.", "Coordinates of k are in the reciprocal axes of the conventional cell.", "The remaining notes are on the crystal's structure and ground state.", "The gap of a halide in r²SCAN is typically 25 to 35% too narrow, by our tests.", "With spin–orbit coupling a gap in r²SCAN is usually too narrow, so it needn't be nearer the real one than the gap without."], "caution": "Some of these results are doubtful; see the notes after them.", "structure": {"cell": {"a": 8.607}, "sites": [["Hg", "4a", 0, 0, 0], ["Zr", "4b", 0.5, 0.5, 0.5], ["F", "24e", 0.2662, 0, 0]], "relaxed_in": "r²SCAN", "starting_structure": "a calculated one from the Open Quantum Materials Database"}, "values": {"refractive_index_at_long_wavelengths": 1.45, "electronic_permittivity": 2.11, "refractive_index_at_589_nm": 1.46, "abbe_number": 57, "onset_of_direct_absorption_at_1_per_μm_eV": 6.57, "onset_above_band_gap_eV": 0.56, "onset_of_direct_absorption_at_10_per_μm_eV": 6.59, "direct_absorption_at_589_nm_per_μm": 0, "efficiency_of_an_ideal_solar_cell_0.5_μm_thick_by_direct_absorption_percent": 0.0}, "ground_state": {"method": "r²SCAN", "program": "dft", "energy_above_hull_meV_per_atom": 68, "magnetic_order": "none"}, "notes_on_the_results": {"notes": ["Every transition is moved up by 1.50 eV, which makes the least direct gap 6.57 eV, as in HSE06. The band gap in HSE06 is 6.01 eV, and without phonons nothing is absorbed between the two.", "The transition across r²SCAN's least direct gap, at a point near k = (0.67, 0, 0), is weak: its Kane energy 2|p|²/m is 0.28 eV, as a mean over polarisations. The first transition at that point whose mean Kane energy is 1 eV or more lies 2.04 eV higher. But absorption is strong just above that gap, so the transition across the least direct gap doesn't describe the edge.", "Up to 14 eV, the mean ε₂, smoothed by 0.1 eV, has 6 peaks, of which the lowest in energy and the most prominent are 0.87 at 6.7 eV, 1.9 at 8.7 eV, 5.9 at 9.9 eV and 1.8 at 11.6 eV.", "Spin–orbit coupling, which is left out, narrows the least direct gap by 0.18 eV, and may move the onsets by as much."]}, "run_times": {"this_property": ["HSE06 single point with band energies (8 atoms, 3×3×3 k-mesh, bands at 4 k-points): 9 s on 16 vCPUs (Intel Xeon).", "r²SCAN single point with independent-particle optics (8 atoms, 5×5×5 k-mesh, 74 bands, k·p interpolation between the k-points): 12 s on 4 vCPUs (Intel Xeon).", "r²SCAN single point with independent-particle optics (8 atoms, 5×5×5 k-mesh, 1 k-point for the optics, 24 empty bands): 6 s on 4 vCPUs (Intel Xeon).", "Together these used 3.6 vCPU-minutes."]}}